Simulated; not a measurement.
{"formula": "La2Pd4Pt2P", "space_group": "I4/mmm", "property": "Bader charges", "method": {"name": "r²SCAN, with Bader's analysis of the density", "program": "our DFT code", "known_error": "In our tests on over 100 crystals, our DFT code's and VASP's mean charges of an element differed by 0.01 e in the median, and by about 0.3 e at most, in perchlorates, where our DFT code's match a calculation with all the electrons."}, "notes": ["A Bader charge is not an oxidation state: in a salt it's usually smaller, and in an alloy it also counts how the atoms share the space.", "Our own script averages the atoms' charges, and gives any maximum of the density on a bond between two like atoms of a non-metal or metalloid to those atoms.", "Electrons between the atoms, as in an electride, count as an atom's unless the density has a maximum there.", "The values leave out spin–orbit coupling."], "structure": {"cell": {"a": 6.158, "c": 8.925}, "sites": [["La", "4d", 0, 0.5, 0.25], ["Pd", "8h", 0.272, 0.272, 0], ["Pt", "4e", 0, 0, 0.264], ["P", "2a", 0, 0, 0]], "relaxed_in": "r²SCAN", "starting_structure": "a calculated one from the Alexandria database"}, "values": {"mean_charges_e": {"La": 1.64, "Pd": -0.39, "Pt": -0.84, "P": -0.05}, "mean_basin_volumes_Å3": {"La": 19.3, "Pd": 18.5, "Pt": 21.7, "P": 13.2}}, "ground_state": {"method": "r²SCAN", "program": "our DFT code", "energy_above_hull_meV_per_atom": 50, "magnetic_order": "none"}, "run_times": {"this_property": ["Our DFT code, r²SCAN single point with Bader charges (9 atoms, 8×8×8 k-mesh): 23 s on 4 vCPUs (AMD EPYC)."]}}